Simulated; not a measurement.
{"formula": "TiFe3C", "space_group": "Pm-3m", "property": "electric field gradients and quadrupole couplings", "method": {"name": "r²SCAN", "program": "dft", "known_error": "In our tests on 74 crystals, none a known magnet or with a U, 83 quadrupole couplings lay typically 10% from the measured ones, but small ones can be far off, and in four salts with nearly degenerate d orbitals Fe's Mössbauer splittings were mostly 1.6 to 3 times too large."}, "notes": ["The gradients are for atoms at rest. Vzz is the tensor's principal value of largest size. A coupling is the size of eQVzz/h, for the isotope's tabulated quadrupole moment Q (Stone, IAEA, INDC(NDS)-0833, 2021).", "The remaining notes are on the crystal's structure and ground state.", "r²SCAN can give a metal moments that are too large, or that the real one lacks, and can choose the wrong order."], "caution": "Some of these results are doubtful; see the notes after them.", "structure": {"cell": {"a": 3.829}, "sites": [["Ti", "1a", 0, 0, 0], ["Fe", "3c", 0, 0.5, 0.5], ["C", "1b", 0.5, 0.5, 0.5]], "relaxed_in": "r²SCAN", "starting_structure": "a calculated one from the Alexandria database"}, "values": {"sites": {"Ti": {"Vzz_1e21_V_per_m2": 0.68, "asymmetry": 0.0, "isotope": "49Ti", "quadrupole_coupling_size_MHz": 4.05, "highest_NQR_line_MHz": 0.868}, "Fe": {"Vzz_1e21_V_per_m2": -5.64, "asymmetry": 0.34, "Vzz_axis": "along ⟨100⟩ (towards a neighbouring C)"}, "C": {"Vzz_1e21_V_per_m2": 0.01}}}, "ground_state": {"method": "r²SCAN", "program": "dft", "energy_above_hull_meV_per_atom": 348, "magnetic_order": "ferrimagnetic"}, "notes_on_the_results": {"notes": ["By Löwdin's projections, Fe's d orbitals hold 6.75 electrons, and dxy + dx²−y² − (dxz + dyz)/2 − dz² is +0.17, with z along the axis of Vzz. These counts move charge from anions to cations, so they compare only between sites with like neighbours, and to about 0.03 electron. A positive imbalance makes Vzz more positive, but uneven p orbitals, which aren't counted, often outweigh it.", "At Ti and C, a coarser mesh of k-points may change the gradient by up to a quarter, or by 0.04 × 10²¹ V/m² where it is small.", "At C the asymmetry comes out as 0.00. Only Vzz is given as a value, and it shows only that the gradient is near zero, since in a metal so small a one may be mostly the k-mesh's noise.", "The gradients are those of the magnetic state, whose order, uneven filling of the orbitals or slight distortion can give a site a gradient or an asymmetry that the structure's symmetry forbids. Where it makes a site's atoms differ, the largest is given. Vzz runs from −5.64 to −4.36 at Fe. An NQR line leaves out the hyperfine field of that order, which would split it.", "The remaining notes are on the crystal's structure and ground state.", "A non-collinear magnetic order, of which none was calculated, is likely to be lower.", "In its magnetic order, a distortion strains the crystal by up to 0.5%, which is averaged out in the structure that is given."]}, "run_times": {"this_property": ["r²SCAN single point with electric field gradients (5 atoms, 6,750 k-points, spin-polarised): 73 s on 16 vCPUs (Intel Xeon).", "r²SCAN single point with electric field gradients (5 atoms, 3,168 k-points, spin-polarised): 2.1 min on 4 vCPUs (Intel Xeon).", "r²SCAN single point (5 atoms, 1,458 k-points, spin-polarised): 40 s on 4 vCPUs (Intel Xeon).", "Together these used 30 vCPU-minutes."]}}